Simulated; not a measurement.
{"formula": "Tl2Ca2US6", "space_group": "C2/m", "property": "spin–orbit splittings at the band edges", "method": {"name": "r²SCAN with spin–orbit coupling", "program": "dft", "known_error": "In our tests on 11 semiconductors with no atom heavier than tellurium, r²SCAN's split-off energies were typically 5% under the measured ones (in Carrier and Wei, arXiv:cond-mat/0403409), while its gaps are usually too narrow, and its spin splittings have had only one test against measurement (Sakano et al., arXiv:1205.3005)."}, "notes": ["The bands, and so the gap, were made self-consistent with spin–orbit coupling, with no atom moved.", "The crystal has an inversion, which with time reversal keeps every level twofold, so no band's spins are split.", "Coordinates of k are in the reciprocal axes of the conventional cell.", "The remaining notes are on the crystal's structure and ground state.", "Without spin–orbit coupling, a narrow gap in r²SCAN+rVV10 of a compound of Sb, Te, Hg or Tl can be too wide as well as too narrow.", "With spin–orbit coupling a gap in r²SCAN+rVV10 is usually too narrow, so it needn't be nearer the real one than the gap without."], "values": {"r²SCAN_gap_without_the_coupling_eV": 1.16, "r²SCAN_gap_with_the_coupling_eV": 0.99, "valence_top_at": "near k = (0, 0.58, 0.5)", "conduction_bottom_at": "zone-boundary point k = (0, 0, 0.5)", "valence_spin_splitting_meV": 0, "valence_spin_splitting_coefficient_α_eV_Å": 0, "conduction_spin_splitting_meV": 0, "conduction_spin_splitting_coefficient_α_eV_Å": 0}, "structure": {"cell": {"a": 6.944, "b": 11.933, "c": 7.691, "beta": 108.1}, "sites": [["Tl", "4g", 0, 0.1724, 0], ["Ca", "4h", 0, 0.334, 0.5], ["U", "2c", 0, 0, 0.5], ["S", "4i", 0.2321, 0, 0.2963], ["S", "8j", 0.2201, 0.1525, 0.6988]], "relaxed_in": "r²SCAN+rVV10", "starting_structure": "a calculated one from the Alexandria database"}, "ground_state": {"method": "r²SCAN+rVV10", "program": "dft", "energy_above_hull_meV_per_atom": 60, "magnetic_order": "none"}, "notes_on_the_results": {"notes": ["Without the coupling, neither edge is a threefold level that lies clear of the other bands, so no split-off energy is given."]}, "run_times": {"this_property": ["r²SCAN single point, 2 runs (11 atoms): 12 s (32 k-points) and 28 s (160 k-points) on 4 vCPUs.", "r²SCAN single point with band energies (11 atoms, 32 k-points, bands at 77 k-points): 11 s on 16 vCPUs (AMD EPYC).", "r²SCAN single point with band energies (11 atoms, 32 k-points, bands at 42 k-points): 19 s on 4 vCPUs (AMD EPYC).", "r²SCAN+SOC single point with band energies (11 atoms, 32 k-points, with a search for the band edges over many further k-points): 16 s on 16 vCPUs (AMD EPYC).", "Together these used 11 vCPU-minutes."]}}